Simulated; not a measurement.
{"formula": "Sc4SnSbO", "space_group": "Cmcm", "property": "relaxed structure and formation energy", "method": {"name": "r²SCAN", "program": "dft", "known_error": "On compounds other than oxides and halides in our tests, it missed measured formation enthalpies by 0.06 eV per atom and volumes by 1.6% on average. Its competing phases and elements may have used any of our builds. Put on one zero, their energies agreed within 0.13 meV per atom in nine of ten, but about one magnetic run in fifty ended in another state."}, "notes": ["A learned potential took the relaxation's first steps, and DFT finished it. No distortion of lower symmetry was looked for, except any that an order of spins or orbitals brings, so the crystal may be unstable against one.", "The values with spin–orbit coupling rest on a further run, with no atom moved. All the others leave it out.", "The hull is built from a list of measured and predicted phases of these elements, in the same method. Most of those were relaxed by a learned potential and then loosely by DFT, which in a few left the potential's cell as it was.", "In our tests the cohesive energies of 22 transition metals missed by 0.4 eV per atom on average, and a compound carries its elements' errors in proportion.", "The states at the Fermi level are averaged over about 0.1 eV.", "A label such as Sc1 counts that element's sites, in the structure's order.", "Our list of phases has no other structure of this formula, so none was compared."], "structure": {"cell": {"a": 5.993, "b": 15.697, "c": 5.991}, "sites": [["Sc", "4c", 0, 0.0786, 0.25], ["Sc", "4c", 0, 0.4215, 0.25], ["Sc", "8d", 0.25, 0.25, 0], ["Sn", "4c", 0, 0.609, 0.25], ["Sb", "4c", 0, 0.8908, 0.25], ["O", "4c", 0, 0.2508, 0.25]], "relaxed_in": "r²SCAN", "before_relaxation": {"source": "a calculated one from the Alexandria database", "space_group": "Cmcm", "cell": {"a": 6.039, "b": 15.637, "c": 6.042}, "sites": [["Sc", "4c", 0, 0.0802, 0.25], ["Sc", "4c", 0, 0.4192, 0.25], ["Sc", "8d", 0.25, 0.25, 0], ["Sn", "4c", 0, 0.6083, 0.25], ["Sb", "4c", 0, 0.8912, 0.25], ["O", "4c", 0, 0.2507, 0.25]]}}, "values": {"formation_energy_eV_per_atom": -1.495, "energy_above_hull_meV_per_atom": 81, "cohesive_energy_eV_per_atom": 5.03, "band_gap_eV": 0.0, "states_at_fermi_level_per_eV_per_atom": 0.61, "unenhanced_sommerfeld_coefficient_mJ_per_K2_per_mol_of_atoms": 1.44, "density_g_per_cm3": 5.14, "volume_Å3_per_atom": 20.13, "magnetic_order": "none", "formation_energy_with_spin_orbit_eV_per_atom": -1.495, "band_gap_with_spin_orbit_eV": 0.0, "states_at_fermi_level_with_spin_orbit_per_eV_per_atom": 0.61, "dimensions_of_bonding": 3, "is_polar": false, "nearest_neighbours_Å": {"Sc–O": 2.12, "Sc–Sn": 2.94, "Sc–Sb": 2.95}, "neighbours": {"Sc1": "1 O at 2.70 Å, 3 Sb (1 at 2.95 and 2 at 3.03 Å), 2 Sn at 3.03 Å and 4 Sc at 3.42 Å", "Sc2": "1 O at 2.68 Å, 3 Sn (1 at 2.94 and 2 at 3.03 Å), 2 Sb at 3.04 Å and 4 Sc at 3.43 Å", "Sc3": "2 O at 2.12 Å (180° apart), 8 Sc (4 at 3.00, 2 at 3.42 and 2 at 3.43 Å), 2 Sb at 3.06 Å and 2 Sn at 3.06 Å", "Sn": "9 Sc (1 at 2.94, 4 at 3.03 and 4 at 3.06 Å)", "Sb": "9 Sc at 2.95 to 3.06 Å", "O": "6 Sc (4 at 2.12, 1 at 2.68 and 1 at 2.70 Å) [OSc₆ octahedron, uneven bonds]"}, "lowest_mixture_of_other_formulas": [{"formula": "Sc5Sb3", "space_group": "Pnma", "share_of_atoms": 0.381, "formation_energy_eV_per_atom": -0.973, "structure_is_from": "the Materials Project"}, {"formula": "Sc5Sn3", "space_group": "P6_3/mcm", "share_of_atoms": 0.381, "formation_energy_eV_per_atom": -0.753, "structure_is_from": "the Materials Project"}, {"formula": "Sc2O3", "space_group": "Ia-3", "share_of_atoms": 0.238, "formation_energy_eV_per_atom": -3.857, "structure_is_from": "the Materials Project"}], "energy_above_that_mixture_meV_per_atom": 81}, "notes_on_the_results": {"notes": ["The formation energy is relative to hcp Sc (ferromagnetic in r²SCAN, unlike the real metal; the moments lower that metal by about 40 meV per Sc atom), grey Sn, rhombohedral Sb and O₂ molecules.", "Weak moments appear on a coarse mesh of k-points, but the finest leaves only a net 0.12 μB in its cell of 14 atoms, which counts as a trace."]}, "run_times": {"relaxation_and_ground_state": ["The learned potential PET-MAD, first guess at the structure, which DFT may not use (14 atoms): 11 s on 4 vCPUs (Intel Xeon).", "r²SCAN single point, 7 runs (14 atoms): from 17 s (120 k-points, light settings) to 4.7 min (120 k-points, spin-polarised, light settings) on 4 vCPUs (Intel Xeon), summing to 8.6 min.", "r²SCAN single point, 5 runs: from 6 s (14 atoms, 420 k-points) to 63 s (14 atoms, 420 k-points, spin-polarised) on 16 vCPUs, summing to 2.7 min.", "r²SCAN relaxation (14 atoms, 144 k-points, spin-polarised, 6 steps): 25 s on 16 vCPUs (Intel Xeon).", "r²SCAN single point with band energies (14 atoms, 160 k-points, bands at 166 k-points): 30 s on 16 vCPUs (Intel Xeon).", "r²SCAN single point with density of states (14 atoms, 90 k-points, 720-point k-mesh for the density of states): 24 s on 16 vCPUs (Intel Xeon).", "r²SCAN+SOC single point with density of states (14 atoms, 90 k-points, 720-point k-mesh for the density of states): 33 s on 16 vCPUs (Intel Xeon).", "Together these used 1.8 vCPU-hours."]}}